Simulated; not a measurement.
{"material": "amorphous SiO₂/largely crystalline HfO₂ with an oxide layer of 75% Po and 25% Ga", "family": "dipole layers between amorphous silica and largely crystalline hafnia", "design": {"dopant": "Po", "codopant": "Ga", "share": 25}, "added_cations_1e14_per_cm2": {"Ga": 1.81, "Po": 5.44}, "method": "Learned potentials made this structure. NEP89 quenched the two films, and PET-MAD relaxed them, and then, with every mass set to 25 u, melted the middle of the stack at 5000 K, held it at 3200 K for 4.5 ps, cooled it to 1400 K in 9 ps and then to 100 K, and relaxed it. r²SCAN at 500 eV (PAW, Γ point, dipole correction) then relaxed it for up to 12 steps, towards 0.12 eV/Å. Atoms tagged 0 stayed where the potentials put them, and those tagged 2 moved as one body. The undoped stacks' and crystalline oxides' values were calculated beforehand in the DFT code, with the same PAW files. A threshold shift is the vacuum step of a blank, which is the same stack with a layer of HfO₂, less this stack's.", "check_against_measurements": "This method missed its check: for six elements, differences between mean shifts were 0.32 V off, where 0.25 was allowed and predicting no change gives 0.44. That supports a large change's direction, and not its size. The other quantities are unchecked. No measured shift was compared for Ga. No measured shift was compared for Po.", "limits": "There is no silicon channel, gate metal or fixed charge, and the layer was put at the interface by hand. The potentials have no explicit long-range electrostatics. PET-MAD's energies favour large dipoles more than r²SCAN's do, so it probably exaggerates differences between layers. The slab's free faces can set its gap. The melt's height is fixed by an assumed volume for each oxide, which the added thickness mostly repeats.", "note": "This is one small glass. Its step scatters from glass to glass by 0.6 to 1.2 V, depending on the layer, so only the mean of many is a prediction. A state's shares are as the DFT code divides it among the atoms, and another division would give other shares.", "zero_of_the_shifts": "The blank only adds HfO₂ to HfO₂, which should shift nothing, yet its vacuum step lies 0.26 ± 0.05 V from that of the stack with no layer, for an unknown cause. So the zero of these shifts is unsure by about that much, and those from the blank were mostly more negative than the measured ones.", "threshold_shift_of_all_cells_V": {"mean": -0.705, "standard_error": 0.066, "cells": 123, "mean_from_the_stack_with_no_layer": -0.446}, "r2SCAN": {"vacuum_step_hafnia_less_silica_eV": -1.589, "slab_gap_eV": 3.429, "highest_filled_state_shares": {"Si": 0.0, "O": 0.94, "Hf": 0.04, "Po": 0.01, "Ga": 0.0}, "lowest_empty_state_shares": {"Si": 0.02, "O": 0.48, "Hf": 0.02, "Po": 0.48, "Ga": 0.01}, "threshold_shift_V": -0.343, "largest_force_left_eV_per_angstrom": 0.099, "dopants": {"Ga": {"effective_coordination_number": 4.09, "oxygen_bond_angstrom": 1.883, "share_of_its_oxygens_on_Si": 0.22, "share_of_its_oxygens_on_Hf": 0.56}, "Po": {"effective_coordination_number": 3.56, "oxygen_bond_angstrom": 2.082, "share_of_its_oxygens_on_Si": 0.32, "share_of_its_oxygens_on_Hf": 0.55}}, "Si_O_Si_bridges": 41, "oxygens_on_one_Si": 14, "O_O_bonds": 0}, "structure_from_the_learned_potentials": {"cell_angstrom": [10.5, 10.5, 29.0], "elements": "Si O O O O Si Si O O O Si O Si O O Si Si O Si Si O O O O O O O Si O O Si O O O O O O O Si O Si Si O O Si O Si O O O O Si O O O O Si O O O Si O O Si O O Si O O Si Si Si O Hf Hf O O O O O O O O Hf O Hf O O O O O Hf O Hf O Hf O O O O O Hf Hf O O Hf Hf O O O O O Hf Hf O O O O Hf Hf O O O O Hf Hf O O O O Hf Hf O O Hf Hf O Hf Hf O O O Hf O O O O O Po Po O O Po Po Ga O O O Po O O O O Po Ga O O", "tags": "00000101101101110010101010110010110000110110010101101101111000011010010022122212111111222121212112212111221211122211112212211211122222211221221111111111111111111111111", "positions_angstrom": [[2.89, 8.423, 5.612], [7.888, 6.806, 5.96], [8.286, 2.009, 6.938], [9.665, 8.575, 5.464], [4.387, 8.602, 5.036], [10.087, 5.68, 13.703], [6.776, 9.222, 8.493], [4.353, 3.863, 9.258], [0.247, 4.897, 14.966], [8.072, 8.752, 7.629], [0.615, 0.484, 12.224], [0.134, 6.156, 10.121], [1.938, 3.24, 6.679], [6.976, 0.053, 9.286], [6.359, 9.288, 17.97], [9.377, 5.235, 9.632], [1.843, 8.073, 8.153], [3.144, 2.26, 6.199], [7.087, 5.893, 13.541], [1.388, 6.0, 6.153], [5.919, 2.043, 10.423], [4.971, 0.527, 5.446], [1.362, 9.688, 11.706], [1.742, 9.541, 5.254], [0.581, 5.157, 12.481], [8.966, 5.626, 8.148], [10.122, 7.33, 13.714], [0.064, 8.862, 16.571], [0.643, 9.047, 7.612], [0.4, 2.81, 6.374], [9.852, 2.028, 9.876], [2.182, 4.626, 5.916], [2.076, 7.189, 11.839], [8.567, 5.206, 13.344], [7.006, 9.18, 5.201], [5.868, 2.868, 5.891], [1.496, 6.551, 7.685], [10.315, 5.756, 5.856], [2.496, 8.644, 11.209], [8.683, 8.191, 11.293], [8.16, 8.385, 6.035], [7.036, 0.866, 10.679], [8.456, 1.61, 10.513], [10.125, 0.452, 5.984], [8.85, 5.644, 6.524], [2.78, 2.368, 10.642], [0.329, 9.528, 6.074], [2.234, 8.346, 9.646], [4.987, 1.571, 7.95], [9.804, 3.66, 9.73], [4.328, 7.993, 13.76], [9.874, 1.693, 6.956], [0.371, 1.567, 11.058], [6.63, 7.968, 9.622], [2.157, 7.042, 5.176], [6.903, 10.434, 11.978], [7.445, 7.19, 10.81], [2.372, 4.906, 10.578], [9.779, 0.028, 12.999], [5.635, 9.435, 7.366], [4.702, 1.822, 6.358], [6.578, 3.609, 8.252], [3.113, 8.473, 7.229], [1.28, 5.926, 11.233], [7.325, 6.959, 14.729], [1.97, 3.516, 8.264], [2.814, 3.644, 9.637], [10.328, 1.296, 8.44], [8.047, 4.34, 6.06], [5.471, 2.718, 9.03], [7.188, 3.207, 6.782], [5.518, 9.542, 5.753], [3.442, 2.216, 22.136], [10.441, 0.745, 23.529], [1.762, 2.282, 18.532], [6.937, 2.215, 22.141], [5.186, 4.703, 23.906], [5.192, 7.144, 23.957], [6.502, 9.604, 14.905], [5.193, 9.952, 23.902], [1.781, 3.504, 20.272], [4.937, 7.657, 16.422], [5.17, 0.82, 20.073], [3.417, 10.257, 19.809], [5.225, 6.062, 19.862], [0.188, 4.893, 19.796], [10.438, 4.743, 21.949], [10.436, 7.467, 22.144], [10.446, 9.994, 21.945], [6.794, 3.906, 18.493], [1.694, 9.95, 23.9], [5.246, 3.145, 14.629], [3.439, 4.744, 21.95], [4.88, 7.634, 18.496], [10.439, 2.218, 22.143], [1.493, 7.502, 18.764], [3.479, 1.163, 18.295], [3.439, 7.464, 22.146], [8.687, 4.703, 23.904], [0.857, 4.202, 17.952], [6.944, 7.463, 22.138], [3.452, 4.909, 19.78], [6.794, 10.097, 19.748], [3.231, 8.882, 18.354], [1.693, 1.891, 23.952], [3.442, 0.745, 23.527], [1.76, 4.328, 16.084], [8.685, 7.147, 23.964], [8.658, 9.377, 20.212], [10.172, 1.569, 18.889], [8.625, 2.713, 16.728], [3.445, 9.989, 21.946], [6.94, 5.997, 23.533], [8.688, 3.333, 22.431], [2.967, 5.81, 15.449], [3.155, 3.318, 14.839], [5.173, 8.767, 20.258], [10.127, 6.581, 19.044], [6.938, 0.747, 23.532], [8.689, 8.583, 22.429], [4.916, 3.476, 20.338], [1.687, 4.699, 23.905], [8.693, 9.956, 23.897], [3.24, 6.4, 18.299], [7.012, 8.172, 16.283], [1.689, 8.58, 22.428], [0.947, 7.482, 16.703], [1.741, 0.853, 20.058], [4.484, 2.288, 12.93], [5.187, 1.896, 23.959], [5.188, 3.335, 22.431], [5.192, 8.581, 22.43], [1.683, 7.142, 23.958], [6.94, 9.993, 21.948], [10.435, 5.995, 23.534], [5.16, 2.37, 18.696], [3.474, 3.646, 18.158], [1.69, 3.333, 22.429], [3.436, 5.995, 23.536], [7.217, 1.339, 18.725], [8.687, 1.896, 23.958], [6.94, 4.741, 21.95], [10.48, 10.296, 19.853], [3.524, 10.438, 14.945], [6.892, 2.035, 14.329], [1.572, 8.843, 20.332], [1.524, 2.168, 16.436], [3.934, 9.263, 11.495], [8.654, 8.826, 13.24], [3.155, 7.813, 15.443], [6.814, 6.768, 17.893], [6.662, 6.808, 12.212], [7.372, 1.244, 16.126], [4.907, 9.944, 13.36], [8.604, 2.61, 18.588], [8.97, 8.749, 16.248], [0.764, 9.901, 15.557], [0.274, 9.33, 18.14], [2.638, 3.034, 12.665], [5.96, 4.825, 13.953], [5.606, 2.302, 16.556], [1.556, 1.317, 13.357], [1.799, 6.068, 20.253], [7.214, 5.538, 19.546], [1.942, 0.775, 15.316], [8.067, 5.733, 10.439], [8.937, 3.732, 20.081]]}, "structure_after_r2SCAN": {"cell_angstrom": [10.5, 10.5, 29.0], "elements": "Si O O O O Si Si O O O Si O Si O O Si Si O Si Si O O O O O O O Si O O Si O O O O O O O Si O Si Si O O Si O Si O O O O Si O O O O Si O O O Si O O Si O O Si O O Si Si Si O Hf Hf O O O O O O O O Hf O Hf O O O O O Hf O Hf O Hf O O O O O Hf Hf O O Hf Hf O O O O O Hf Hf O O O O Hf Hf O O O O Hf Hf O O O O Hf Hf O O Hf Hf O Hf Hf O O O Hf O O O O O Po Po O O Po Po Ga O O O Po O O O O Po Ga O O", "tags": "00000101101101110010101010110010110000110110010101101101111000011010010022122212111111222121212112212111221211122211112212211211122222211221221111111111111111111111111", "positions_angstrom": [[2.89, 8.423, 5.612], [7.888, 6.806, 5.96], [8.286, 2.009, 6.938], [9.665, 8.575, 5.464], [4.387, 8.602, 5.036], [9.933, 5.886, 13.679], [6.776, 9.222, 8.493], [4.331, 3.888, 9.277], [0.09, 5.169, 14.967], [8.072, 8.752, 7.629], [0.459, 0.507, 12.237], [0.102, 6.237, 10.093], [1.938, 3.24, 6.679], [6.989, 0.05, 9.29], [6.065, 9.678, 17.84], [9.36, 5.278, 9.639], [1.843, 8.073, 8.153], [3.144, 2.26, 6.199], [6.95, 6.052, 13.549], [1.388, 6.0, 6.153], [5.871, 2.052, 10.415], [4.971, 0.527, 5.446], [1.155, 9.67, 11.744], [1.742, 9.541, 5.254], [0.437, 5.307, 12.472], [8.966, 5.626, 8.148], [9.907, 7.521, 13.641], [-0.219, 9.227, 16.444], [0.643, 9.047, 7.612], [0.4, 2.81, 6.374], [9.825, 2.062, 9.852], [2.182, 4.626, 5.916], [2.045, 7.258, 11.842], [8.416, 5.346, 13.379], [7.006, 9.18, 5.201], [5.868, 2.868, 5.891], [1.496, 6.551, 7.685], [10.315, 5.756, 5.856], [2.381, 8.741, 11.212], [8.608, 8.326, 11.201], [8.16, 8.385, 6.035], [7.007, 0.902, 10.653], [8.413, 1.67, 10.48], [10.125, 0.452, 5.984], [8.85, 5.644, 6.524], [2.683, 2.428, 10.637], [0.329, 9.528, 6.074], [2.173, 8.381, 9.653], [4.987, 1.571, 7.95], [9.808, 3.704, 9.75], [4.067, 8.29, 13.715], [9.874, 1.693, 6.956], [0.313, 1.598, 11.056], [6.562, 7.966, 9.583], [2.157, 7.042, 5.176], [6.831, 10.495, 11.973], [7.426, 7.259, 10.771], [2.294, 4.944, 10.607], [9.579, 0.139, 12.966], [5.635, 9.435, 7.366], [4.702, 1.822, 6.358], [6.578, 3.609, 8.252], [3.113, 8.473, 7.229], [1.217, 6.017, 11.233], [7.097, 7.107, 14.76], [1.97, 3.516, 8.264], [2.781, 3.694, 9.641], [10.328, 1.296, 8.44], [8.047, 4.34, 6.06], [5.443, 2.74, 9.018], [7.188, 3.207, 6.782], [5.518, 9.542, 5.753], [3.055, 2.671, 22.017], [10.054, 1.2, 23.41], [1.336, 2.66, 18.461], [6.55, 2.67, 22.021], [4.799, 5.158, 23.787], [4.805, 7.599, 23.838], [6.28, 9.792, 14.769], [4.806, 10.407, 23.783], [1.414, 3.931, 20.156], [4.662, 7.994, 16.342], [4.797, 1.237, 19.938], [3.037, 10.672, 19.694], [4.841, 6.482, 19.766], [-0.192, 5.309, 19.668], [10.051, 5.198, 21.83], [10.049, 7.922, 22.024], [10.059, 10.449, 21.826], [6.428, 4.307, 18.351], [1.307, 10.404, 23.781], [4.968, 3.375, 14.53], [3.052, 5.199, 21.831], [4.54, 8.042, 18.399], [10.052, 2.673, 22.024], [1.136, 7.907, 18.651], [3.084, 1.586, 18.207], [3.052, 7.919, 22.027], [8.3, 5.158, 23.785], [0.46, 4.55, 17.854], [6.556, 7.918, 22.018], [3.071, 5.33, 19.653], [6.424, 10.509, 19.633], [2.893, 9.292, 18.229], [1.306, 2.346, 23.833], [3.055, 1.2, 23.408], [1.615, 4.622, 16.076], [8.298, 7.602, 23.844], [8.281, 9.787, 20.099], [9.772, 1.961, 18.777], [8.235, 3.013, 16.575], [3.058, 10.444, 21.826], [6.553, 6.452, 23.414], [8.301, 3.788, 22.312], [2.777, 6.103, 15.34], [2.893, 3.579, 14.742], [4.808, 9.201, 20.134], [9.753, 6.992, 18.919], [6.551, 1.202, 23.412], [8.302, 9.038, 22.309], [4.54, 3.915, 20.191], [1.3, 5.154, 23.786], [8.306, 10.411, 23.777], [2.884, 6.811, 18.156], [6.764, 8.428, 16.212], [1.302, 9.035, 22.309], [0.646, 7.847, 16.603], [1.347, 1.258, 19.97], [4.216, 2.456, 12.873], [4.8, 2.351, 23.84], [4.801, 3.79, 22.312], [4.805, 9.036, 22.31], [1.296, 7.597, 23.839], [6.553, 10.448, 21.829], [10.048, 6.45, 23.415], [4.782, 2.775, 18.572], [3.074, 4.079, 17.976], [1.303, 3.788, 22.31], [3.049, 6.45, 23.417], [6.86, 1.738, 18.616], [8.3, 2.351, 23.839], [6.553, 5.196, 21.83], [10.101, 10.685, 19.738], [3.406, 10.795, 14.955], [6.534, 2.153, 14.249], [1.194, 9.268, 20.203], [1.231, 2.482, 16.359], [3.74, 9.52, 11.475], [8.409, 8.992, 13.118], [2.896, 8.086, 15.369], [6.508, 7.156, 17.867], [6.636, 6.989, 12.202], [7.018, 1.506, 16.092], [4.705, 10.214, 13.335], [8.222, 3.036, 18.444], [8.702, 9.125, 16.06], [0.588, 10.214, 15.461], [-0.085, 9.731, 18.008], [2.358, 3.103, 12.584], [5.769, 5.004, 13.836], [5.269, 2.609, 16.472], [1.405, 1.365, 13.328], [1.425, 6.488, 20.121], [6.807, 5.892, 19.487], [1.793, 1.078, 15.323], [8.054, 5.788, 10.457], [8.545, 4.163, 19.941]]}, "run_times": ["melt and quench of 2 cells with the learned potential PET-MAD, 64 runs (167 atoms): 2,151 to 11,276 s each on 4 vCPUs (AMD EPYC, Intel Xeon).", "r²SCAN relaxation, 127 runs (167 atoms): 520 to 3,984 s each on 16 vCPUs (AMD EPYC, Intel Xeon).", "HSE06 single point, 4 runs (167 atoms): 663 to 1,108 s each on 16 vCPUs (AMD EPYC, Intel Xeon)."]}